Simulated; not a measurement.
{"material": "amorphous HfZnO₃ on Si", "family": "amorphous insulators on silicon, germanium and other cubic channels", "design": {"channel": "Si", "host": "Hf", "guest": "Zn", "share": 0.5, "nitrogen": 0}, "what": "one periodic stack of amorphous HfZnO₃ and Si(001), with two interfaces", "formula": "Hf25Zn25O91Si88", "method": "A stack is periodic, with two abrupt interfaces on Si(001), and has no native oxide, interlayer, hydrogen or fixed charge. The insulator has just enough extra anions to take the electrons of the faces' cut bonds. The insulator was melted and quenched between the faces by the learned potential PET-MAD, with every mass set to 25 u, under restraints that keep the channel whole, its back bonds free of anions, the anions apart and the film unpolarised. Then r²SCAN relaxed it for up to about eight steps at one k-point, with the channel's inner planes held, and lined up the two sides by the potentials at their atoms. The insulator's edges are medians over 6 cells of the glass alone, which PET-MAD quenched and r²SCAN relaxed. They are from PBE0 with 1/ε∞ of exact exchange, in one snapshot of PET-MAD's zero-point and 300 K vibrations. The channel's edges are HSE06's at r²SCAN's lattice, with the valence edge raised as spin–orbit coupling raises r²SCAN's. The code is our DFT code, but for the channel's lattice and spin–orbit shift and the glass's ε∞, which are VASP's.", "check_against_measurements": {"summary": "This method failed its check, against internal photoemission from one group on 12 channels and photoemission from seven groups on silicon. Between channels, a change in the insulator's conduction edge over the channel's valence edge was 0.68 eV off (root mean square), where 0.5 was allowed and predicting no change gives 0.70. A change of insulator was 0.69 eV off for electrons, against 0.64, and 0.87 for holes, against 0.92. Without silica, both were about twice as far off as predicting no change. Against internal photoemission, the conduction edges of insulators other than silica lay 0.5 eV too low on silicon, on average, and 0.5 eV too high on germanium. Barriers for holes were 0.7 eV too high on average, and Al₂O₃'s and HfO₂'s on silicon 0.9 to 2.3 eV too high. Nine of the alloy channels weren't compared, SiGe among them. The channel's gap, which the barrier for electrons subtracts, is unchecked, as are the density, the permittivity and the bonds.", "properties": {}}, "caveats": ["The potential feels no long-range field, and it sets where the ions near the interface end up, and so the interface's dipole. Melting eight pairs again in r²SCAN moved their mean barriers by up to 0.7 eV, and the standard errors leave that out.", "A stack has a gap if r²SCAN gives it over 0.3 eV at its one k-point. The others are averaged in, and the mean is unsound if they are the majority.", "By our own rule, a cell is partly crystallised if its cations' strongest Bragg peak is over half a perfect crystal's. Glassy ones have 0.15 to 0.4 of it, and some lie between.", "The hybrid's gaps of these glasses can miss those of real films by about 2 eV either way. Silica's is 9.9 eV against a measured 8.9 (Afanas'ev and Stesmans, 2000)."], "against_photoemission": "This very pair wasn't compared. In the check's Al₂Hf₂O₇ on Si, the insulator's conduction edge over the channel's valence edge is 0.76 eV below one group's measured value, and the barrier for holes is 1.77 eV above one group's measured value. In the check's HfO₂ on Si, the insulator's conduction edge over the channel's valence edge is 0.65 eV below the median of 3 series of measurements (whose values span 0.1 eV), and the barrier for holes is 1.12 eV above the median of 6 series of measurements (whose values span 0.6 eV). In the check's Hf₀.₇Si₀.₃O₂ on Si, the insulator's conduction edge over the channel's valence edge is 0.37 eV below the median of 2 series of measurements (whose values span 0.5 eV), and the barrier for holes is 1.20 eV above the median of 2 series of measurements (whose values span 0.6 eV). In the check's Hf₀.₉Si₀.₁O₂ on Si, the insulator's conduction edge over the channel's valence edge is 0.25 eV below one group's measured value, and the barrier for holes is 0.63 eV above one group's measured value. This design may miss by another amount.", "this_stack": {"electron_barrier_ev": 0.827, "hole_barrier_ev": 3.068, "r2scan_gap_at_one_k_point_ev": 1.205}, "mean_of_all_stacks": {"electron_barrier_ev": 0.668, "hole_barrier_ev": 3.225, "percent_with_a_gap": 100.0}, "partly_crystallised": false, "strongest_bragg_peak_of_the_cations": 0.259, "mean_atom_of_the_channel_faces": {"bonds_to_insulator_anions": 2.0, "bonds_to_insulator_cations": 0.0, "bonds_along_the_face": 0.0, "share_with_under_four_bonds": 0.0}, "largest_force_left_ev_angstrom": 0.051, "quench_ps": 14.7, "structure_from_learned_potential": {"lattice_angstrom": [[10.88, 0.0, 0.0], [0.0, 10.88, 0.0], [0.0, 0.0, 31.185]], "sites_fractional": [["Si", 0.9989, 0.9758, 0.4389], ["Si", 0.2778, 0.2669, 0.4386], ["Si", 0.0178, 0.5361, 0.4328], ["Si", 0.2243, 0.7383, 0.4382], ["Si", 0.5123, 0.0365, 0.4409], ["Si", 0.7348, 0.2256, 0.438], ["Si", 0.4785, 0.4807, 0.438], ["Si", 0.7823, 0.7793, 0.4376], ["Si", 0.1271, 0.3767, 0.3966], ["Si", 0.3818, 0.1342, 0.3911], ["Si", 0.1271, 0.8738, 0.3903], ["Si", 0.3732, 0.6285, 0.3962], ["Si", 0.6292, 0.3765, 0.3957], ["Si", 0.8824, 0.121, 0.3962], ["Si", 0.6238, 0.8832, 0.3992], ["Si", 0.8787, 0.6396, 0.3894], ["Si", 0.0015, 0.2518, 0.3514], ["Si", 0.2545, 0.0035, 0.3495], ["Si", 0.004, 0.7552, 0.3458], ["Si", 0.2508, 0.5011, 0.3506], ["Si", 0.5065, 0.2566, 0.3483], ["Si", 0.7506, 0.0005, 0.3513], ["Si", 0.502, 0.7539, 0.3526], ["Si", 0.7519, 0.5026, 0.3504], ["Si", 0.125, 0.125, 0.3053], ["Si", 0.375, 0.375, 0.3053], ["Si", 0.125, 0.625, 0.3053], ["Si", 0.375, 0.875, 0.3053], ["Si", 0.625, 0.125, 0.3053], ["Si", 0.875, 0.375, 0.3053], ["Si", 0.625, 0.625, 0.3053], ["Si", 0.875, 0.875, 0.3053], ["Si", 0.0, 0.0, 0.2617], ["Si", 0.25, 0.25, 0.2617], ["Si", 0.0, 0.5, 0.2617], ["Si", 0.25, 0.75, 0.2617], ["Si", 0.5, 0.0, 0.2617], ["Si", 0.75, 0.25, 0.2617], ["Si", 0.5, 0.5, 0.2617], ["Si", 0.75, 0.75, 0.2617], ["Si", 0.125, 0.375, 0.218], ["Si", 0.375, 0.125, 0.218], ["Si", 0.125, 0.875, 0.218], ["Si", 0.375, 0.625, 0.218], ["Si", 0.625, 0.375, 0.218], ["Si", 0.875, 0.125, 0.218], ["Si", 0.625, 0.875, 0.218], ["Si", 0.875, 0.625, 0.218], ["Si", 0.0, 0.25, 0.1744], ["Si", 0.25, 0.0, 0.1744], ["Si", 0.0, 0.75, 0.1744], ["Si", 0.25, 0.5, 0.1744], ["Si", 0.5, 0.25, 0.1744], ["Si", 0.75, 0.0, 0.1744], ["Si", 0.5, 0.75, 0.1744], ["Si", 0.75, 0.5, 0.1744], ["Si", 0.125, 0.125, 0.1308], ["Si", 0.375, 0.375, 0.1308], ["Si", 0.125, 0.625, 0.1308], ["Si", 0.375, 0.875, 0.1308], ["Si", 0.625, 0.125, 0.1308], ["Si", 0.875, 0.375, 0.1308], ["Si", 0.625, 0.625, 0.1308], ["Si", 0.875, 0.875, 0.1308], ["Si", 0.0004, 0.9964, 0.0859], ["Si", 0.2526, 0.2501, 0.086], ["Si", 0.9961, 0.5012, 0.0849], ["Si", 0.2485, 0.753, 0.0871], ["Si", 0.4988, 0.0001, 0.0861], ["Si", 0.7495, 0.2527, 0.086], ["Si", 0.5007, 0.4933, 0.0874], ["Si", 0.7545, 0.7513, 0.0856], ["Si", 0.1237, 0.3724, 0.0428], ["Si", 0.3737, 0.122, 0.0402], ["Si", 0.1295, 0.8759, 0.0398], ["Si", 0.3707, 0.6184, 0.0473], ["Si", 0.6252, 0.3767, 0.0399], ["Si", 0.8739, 0.1238, 0.0436], ["Si", 0.6309, 0.8807, 0.0428], ["Si", 0.8734, 0.6274, 0.0379], ["Si", 0.0172, 0.2263, 0.0007], ["Si", 0.2296, 0.0213, 0.9929], ["Si", 0.0213, 0.7381, 0.9951], ["Si", 0.2285, 0.5197, 0.0007], ["Si", 0.5178, 0.2284, 0.9979], ["Si", 0.7345, 0.0256, 0.9962], ["Si", 0.5121, 0.7317, 0.0087], ["Si", 0.7177, 0.5291, 0.9945], ["O", 0.0263, 0.0964, 0.7402], ["Hf", 0.4879, 0.5196, 0.6899], ["O", 0.0642, 0.4825, 0.884], ["O", 0.7524, 0.0984, 0.5657], ["Zn", 0.0067, 0.3178, 0.9071], ["O", 0.6705, 0.8859, 0.6226], ["Zn", 0.1407, 0.4677, 0.6801], ["Hf", 0.7015, 0.4986, 0.7931], ["Hf", 0.4771, 0.284, 0.62], ["O", 0.8895, 0.3956, 0.6122], ["O", 0.7606, 0.6658, 0.7683], ["O", 0.3603, 0.3337, 0.7763], ["O", 0.2977, 0.9102, 0.5615], ["O", 0.0831, 0.0071, 0.4802], ["Hf", 0.9794, 0.5194, 0.8295], ["Zn", 0.9881, 0.9405, 0.6425], ["Hf", 0.4763, 0.2788, 0.8235], ["O", 0.1196, 0.1223, 0.9841], ["O", 0.6222, 0.1232, 0.9802], ["Hf", 0.374, 0.7716, 0.6891], ["O", 0.4823, 0.1169, 0.7879], ["O", 0.2956, 0.5834, 0.5411], ["O", 0.5301, 0.9472, 0.8997], ["O", 0.3748, 0.6306, 0.6484], ["Zn", 0.2158, 0.285, 0.5472], ["O", 0.8092, 0.8171, 0.8719], ["Zn", 0.537, 0.1241, 0.9162], ["Zn", 0.8854, 0.2549, 0.6492], ["Hf", 0.31, 0.2668, 0.7114], ["O", 0.5961, 0.8651, 0.8106], ["O", 0.8563, 0.1553, 0.782], ["Zn", 0.1954, 0.3303, 0.8362], ["Hf", 0.4403, 0.5724, 0.8484], ["O", 0.8621, 0.0693, 0.6549], ["Zn", 0.2243, 0.0791, 0.8884], ["Hf", 0.302, 0.0366, 0.6143], ["O", 0.8849, 0.0756, 0.8637], ["O", 0.799, 0.9846, 0.9516], ["O", 0.5028, 0.1014, 0.609], ["O", 0.2635, 0.8167, 0.4804], ["O", 0.5865, 0.4326, 0.8493], ["O", 0.6825, 0.2613, 0.6427], ["O", 0.3065, 0.462, 0.7055], ["Hf", 0.7785, 0.2101, 0.8362], ["O", 0.6642, 0.0996, 0.7161], ["Zn", 0.0316, 0.7304, 0.7012], ["O", 0.2346, 0.7298, 0.895], ["O", 0.2751, 0.984, 0.9429], ["O", 0.1246, 0.6294, 0.4545], ["Zn", 0.6785, 0.2115, 0.5289], ["Zn", 0.1259, 0.5487, 0.5316], ["Hf", 0.1864, 0.7915, 0.8326], ["Hf", 0.9625, 0.5786, 0.6198], ["O", 0.3528, 0.3674, 0.5777], ["O", 0.6517, 0.2992, 0.7865], ["Zn", 0.2799, 0.5147, 0.767], ["O", 0.3529, 0.4057, 0.8599], ["O", 0.7364, 0.8595, 0.7159], ["Hf", 0.5931, 0.7496, 0.7539], ["O", 0.6229, 0.1346, 0.458], ["Zn", 0.8509, 0.764, 0.8101], ["O", 0.0263, 0.6965, 0.8215], ["Hf", 0.158, 0.9762, 0.7208], ["O", 0.3161, 0.2139, 0.6462], ["O", 0.1492, 0.923, 0.7863], ["O", 0.9288, 0.7711, 0.6368], ["O", 0.8018, 0.5729, 0.8449], ["O", 0.9478, 0.2861, 0.9615], ["O", 0.2295, 0.1195, 0.5617], ["Zn", 0.4979, 0.0461, 0.7314], ["O", 0.858, 0.3389, 0.87], ["O", 0.5444, 0.4641, 0.6301], ["O", 0.9826, 0.8962, 0.707], ["O", 0.9299, 0.4977, 0.4727], ["O", 0.9864, 0.803, 0.9498], ["Hf", 0.3788, 0.8368, 0.9149], ["O", 0.3871, 0.1518, 0.8653], ["O", 0.2036, 0.7941, 0.7088], ["O", 0.1703, 0.247, 0.8955], ["O", 0.4701, 0.8776, 0.7322], ["Hf", 0.841, 0.0104, 0.7297], ["O", 0.7944, 0.2669, 0.4847], ["O", 0.5888, 0.6914, 0.6858], ["Zn", 0.6166, 0.6484, 0.5184], ["O", 0.1348, 0.5089, 0.6199], ["Zn", 0.7395, 0.467, 0.8908], ["O", 0.1145, 0.4422, 0.7898], ["Hf", 0.912, 0.9227, 0.9061], ["O", 0.401, 0.8953, 0.6419], ["Hf", 0.6913, 0.0743, 0.6209], ["Zn", 0.4336, 0.4493, 0.5311], ["Hf", 0.2545, 0.011, 0.5072], ["Hf", 0.9987, 0.2905, 0.757], ["O", 0.3355, 0.9037, 0.8503], ["Hf", 0.4892, 0.9987, 0.8354], ["Zn", 0.3166, 0.3284, 0.9198], ["O", 0.2502, 0.1956, 0.4829], ["O", 0.1262, 0.3063, 0.71], ["Zn", 0.3424, 0.7527, 0.5334], ["O", 0.6371, 0.4713, 0.729], ["O", 0.9898, 0.63, 0.558], ["O", 0.5112, 0.7451, 0.5502], ["O", 0.4918, 0.3084, 0.6918], ["O", 0.8801, 0.925, 0.786], ["O", 0.3754, 0.3768, 0.4531], ["O", 0.6172, 0.1526, 0.8591], ["Hf", 0.6743, 0.2857, 0.7178], ["O", 0.7308, 0.5315, 0.5458], ["O", 0.8875, 0.8805, 0.4517], ["Zn", 0.3004, 0.5413, 0.6025], ["O", 0.5223, 0.5255, 0.4855], ["O", 0.6113, 0.6354, 0.9881], ["O", 0.5535, 0.6193, 0.8024], ["O", 0.4601, 0.2579, 0.9497], ["O", 0.5875, 0.325, 0.5629], ["O", 0.8762, 0.4152, 0.7858], ["O", 0.155, 0.9995, 0.6518], ["Zn", 0.6385, 0.7933, 0.869], ["Zn", 0.1616, 0.5861, 0.9183], ["O", 0.754, 0.4803, 0.9487], ["O", 0.31, 0.0847, 0.7233], ["Zn", 0.5101, 0.8342, 0.5994], ["O", 0.7683, 0.5945, 0.6322], ["O", 0.4275, 0.0077, 0.482], ["O", 0.2753, 0.4765, 0.953], ["O", 0.8572, 0.2889, 0.7094], ["O", 0.4263, 0.6435, 0.7365], ["O", 0.0808, 0.9429, 0.8677], ["O", 0.1246, 0.6266, 0.9824], ["Zn", 0.8654, 0.614, 0.516], ["Hf", 0.746, 0.7623, 0.6601], ["Zn", 0.9439, 0.3372, 0.5008], ["O", 0.2927, 0.6401, 0.8149], ["Hf", 0.0094, 0.0379, 0.8119], ["O", 0.9982, 0.5709, 0.6877], ["O", 0.082, 0.2092, 0.8108], ["O", 0.4254, 0.7947, 0.9729], ["Hf", 0.7093, 0.4415, 0.5991], ["O", 0.4981, 0.6991, 0.8894], ["O", 0.088, 0.3773, 0.5265], ["O", 0.7472, 0.7108, 0.482]]}, "structure_after_r2scan": {"lattice_angstrom": [[10.88, 0.0, 0.0], [0.0, 10.88, 0.0], [0.0, 0.0, 31.185]], "sites_fractional": [["Si", 0.9976, 0.9733, 0.438], ["Si", 0.2754, 0.2638, 0.4382], ["Si", 0.0167, 0.5345, 0.4325], ["Si", 0.2236, 0.7363, 0.4366], ["Si", 0.5106, 0.0336, 0.4396], ["Si", 0.7318, 0.224, 0.437], ["Si", 0.4757, 0.4775, 0.4375], ["Si", 0.7814, 0.7775, 0.4372], ["Si", 0.1246, 0.3744, 0.397], ["Si", 0.3796, 0.1323, 0.3908], ["Si", 0.1263, 0.8732, 0.3897], ["Si", 0.3733, 0.6268, 0.3959], ["Si", 0.6274, 0.3755, 0.3955], ["Si", 0.8811, 0.1199, 0.3963], ["Si", 0.6232, 0.8809, 0.3991], ["Si", 0.8768, 0.6373, 0.3894], ["Si", 0.0002, 0.2506, 0.3511], ["Si", 0.2534, 0.0025, 0.3489], ["Si", 0.0026, 0.7535, 0.3456], ["Si", 0.2496, 0.4994, 0.3506], ["Si", 0.5049, 0.2551, 0.348], ["Si", 0.75, 0.9992, 0.3511], ["Si", 0.5016, 0.7525, 0.352], ["Si", 0.7507, 0.5014, 0.3499], ["Si", 0.125, 0.125, 0.3053], ["Si", 0.375, 0.375, 0.3053], ["Si", 0.125, 0.625, 0.3053], ["Si", 0.375, 0.875, 0.3053], ["Si", 0.625, 0.125, 0.3053], ["Si", 0.875, 0.375, 0.3053], ["Si", 0.625, 0.625, 0.3053], ["Si", 0.875, 0.875, 0.3053], ["Si", 0.0, 0.0, 0.2617], ["Si", 0.25, 0.25, 0.2617], ["Si", 0.0, 0.5, 0.2617], ["Si", 0.25, 0.75, 0.2617], ["Si", 0.5, 0.0, 0.2617], ["Si", 0.75, 0.25, 0.2617], ["Si", 0.5, 0.5, 0.2617], ["Si", 0.75, 0.75, 0.2617], ["Si", 0.125, 0.375, 0.218], ["Si", 0.375, 0.125, 0.218], ["Si", 0.125, 0.875, 0.218], ["Si", 0.375, 0.625, 0.218], ["Si", 0.625, 0.375, 0.218], ["Si", 0.875, 0.125, 0.218], ["Si", 0.625, 0.875, 0.218], ["Si", 0.875, 0.625, 0.218], ["Si", 0.0, 0.25, 0.1744], ["Si", 0.25, 0.0, 0.1744], ["Si", 0.0, 0.75, 0.1744], ["Si", 0.25, 0.5, 0.1744], ["Si", 0.5, 0.25, 0.1744], ["Si", 0.75, 0.0, 0.1744], ["Si", 0.5, 0.75, 0.1744], ["Si", 0.75, 0.5, 0.1744], ["Si", 0.125, 0.125, 0.1308], ["Si", 0.375, 0.375, 0.1308], ["Si", 0.125, 0.625, 0.1308], ["Si", 0.375, 0.875, 0.1308], ["Si", 0.625, 0.125, 0.1308], ["Si", 0.875, 0.375, 0.1308], ["Si", 0.625, 0.625, 0.1308], ["Si", 0.875, 0.875, 0.1308], ["Si", 0.0003, 0.9959, 0.0862], ["Si", 0.2522, 0.2497, 0.0863], ["Si", 0.9961, 0.501, 0.0853], ["Si", 0.2491, 0.7518, 0.0873], ["Si", 0.4991, 0.9993, 0.0863], ["Si", 0.7489, 0.2524, 0.0861], ["Si", 0.5011, 0.4923, 0.0875], ["Si", 0.7538, 0.7507, 0.0859], ["Si", 0.1222, 0.3709, 0.0431], ["Si", 0.3725, 0.1204, 0.0407], ["Si", 0.1282, 0.874, 0.0403], ["Si", 0.3705, 0.6166, 0.0474], ["Si", 0.6245, 0.3752, 0.0393], ["Si", 0.8724, 0.1222, 0.0442], ["Si", 0.6287, 0.8781, 0.0429], ["Si", 0.8716, 0.6255, 0.0384], ["Si", 0.0146, 0.2249, 0.0013], ["Si", 0.2267, 0.0203, 0.9943], ["Si", 0.0197, 0.735, 0.9965], ["Si", 0.2279, 0.5169, 0.0015], ["Si", 0.5162, 0.2255, 0.9982], ["Si", 0.7329, 0.0229, 0.9974], ["Si", 0.5119, 0.7281, 0.0086], ["Si", 0.718, 0.5274, 0.9947], ["O", 0.0178, 0.0873, 0.7404], ["Hf", 0.4823, 0.5096, 0.6897], ["O", 0.06, 0.4786, 0.8841], ["O", 0.7451, 0.0895, 0.5644], ["Zn", 0.0026, 0.3159, 0.9079], ["O", 0.6574, 0.8761, 0.6216], ["Zn", 0.1351, 0.4581, 0.6796], ["Hf", 0.6958, 0.4892, 0.7931], ["Hf", 0.471, 0.2751, 0.6192], ["O", 0.8805, 0.3868, 0.6123], ["O", 0.7524, 0.6583, 0.7683], ["O", 0.3581, 0.3269, 0.776], ["O", 0.3037, 0.903, 0.5611], ["O", 0.0827, 0.0037, 0.4793], ["Hf", 0.9738, 0.5116, 0.8297], ["Zn", 0.9794, 0.9302, 0.6433], ["Hf", 0.4711, 0.2705, 0.8241], ["O", 0.1181, 0.1218, 0.9845], ["O", 0.6209, 0.1201, 0.9806], ["Hf", 0.3652, 0.7622, 0.6894], ["O", 0.4748, 0.1085, 0.7887], ["O", 0.2859, 0.5754, 0.5411], ["O", 0.5245, 0.9403, 0.9002], ["O", 0.3687, 0.6218, 0.6484], ["Zn", 0.2125, 0.274, 0.5457], ["O", 0.8033, 0.8106, 0.8737], ["Zn", 0.535, 0.1172, 0.9169], ["Zn", 0.8745, 0.2446, 0.6489], ["Hf", 0.3041, 0.2573, 0.7113], ["O", 0.5882, 0.8537, 0.8119], ["O", 0.8513, 0.1482, 0.7836], ["Zn", 0.189, 0.3231, 0.837], ["Hf", 0.4355, 0.5645, 0.849], ["O", 0.8509, 0.058, 0.655], ["Zn", 0.2207, 0.0763, 0.8907], ["Hf", 0.2937, 0.0295, 0.6145], ["O", 0.8795, 0.0684, 0.865], ["O", 0.7971, 0.9801, 0.9528], ["O", 0.4947, 0.092, 0.6082], ["O", 0.2626, 0.8127, 0.4796], ["O", 0.5826, 0.4249, 0.8503], ["O", 0.674, 0.2481, 0.6431], ["O", 0.3006, 0.4512, 0.7044], ["Hf", 0.7745, 0.2018, 0.8376], ["O", 0.6559, 0.0905, 0.7193], ["Zn", 0.0199, 0.7216, 0.703], ["O", 0.226, 0.7256, 0.8958], ["O", 0.2708, 0.9801, 0.9443], ["O", 0.1226, 0.6299, 0.4521], ["Zn", 0.671, 0.2017, 0.5268], ["Zn", 0.1159, 0.5362, 0.5359], ["Hf", 0.18, 0.7838, 0.8333], ["Hf", 0.9532, 0.5705, 0.6209], ["O", 0.3481, 0.3589, 0.5768], ["O", 0.6472, 0.2912, 0.7871], ["Zn", 0.2768, 0.5072, 0.7671], ["O", 0.3481, 0.3971, 0.86], ["O", 0.729, 0.851, 0.7154], ["Hf", 0.5846, 0.7398, 0.7548], ["O", 0.6198, 0.133, 0.4573], ["Zn", 0.8416, 0.7559, 0.8113], ["O", 0.0199, 0.6889, 0.8215], ["Hf", 0.1488, 0.9674, 0.7213], ["O", 0.3095, 0.2057, 0.6461], ["O", 0.1425, 0.915, 0.7865], ["O", 0.9179, 0.7615, 0.6382], ["O", 0.7962, 0.5669, 0.8441], ["O", 0.9428, 0.2806, 0.9616], ["O", 0.2219, 0.1083, 0.5615], ["Zn", 0.4883, 0.0362, 0.7324], ["O", 0.8565, 0.3361, 0.8684], ["O", 0.5386, 0.4544, 0.6299], ["O", 0.9742, 0.8878, 0.708], ["O", 0.9325, 0.4969, 0.4736], ["O", 0.9839, 0.7956, 0.9503], ["Hf", 0.3706, 0.8311, 0.9157], ["O", 0.3824, 0.144, 0.8659], ["O", 0.1948, 0.7859, 0.7088], ["O", 0.1661, 0.2435, 0.8961], ["O", 0.4612, 0.8669, 0.7332], ["Hf", 0.8323, 0.0024, 0.7305], ["O", 0.7891, 0.2656, 0.484], ["O", 0.5803, 0.6816, 0.6868], ["Zn", 0.6147, 0.6445, 0.5173], ["O", 0.1266, 0.5008, 0.6194], ["Zn", 0.7351, 0.4628, 0.8913], ["O", 0.1106, 0.4343, 0.7905], ["Hf", 0.9077, 0.9154, 0.9072], ["O", 0.3903, 0.8883, 0.6431], ["Hf", 0.6831, 0.0634, 0.6192], ["Zn", 0.4248, 0.4461, 0.5301], ["Hf", 0.2543, 0.0044, 0.5061], ["Hf", 0.9922, 0.2824, 0.7572], ["O", 0.3283, 0.8975, 0.8505], ["Hf", 0.483, 0.9896, 0.8359], ["Zn", 0.3131, 0.3243, 0.9207], ["O", 0.2504, 0.1912, 0.4829], ["O", 0.1205, 0.2966, 0.7106], ["Zn", 0.3377, 0.7427, 0.5317], ["O", 0.632, 0.4613, 0.7288], ["O", 0.9818, 0.6257, 0.5598], ["O", 0.5038, 0.7275, 0.5515], ["O", 0.4852, 0.2995, 0.6916], ["O", 0.8714, 0.9177, 0.7871], ["O", 0.3728, 0.3736, 0.453], ["O", 0.6122, 0.1439, 0.8593], ["Hf", 0.6663, 0.2759, 0.7178], ["O", 0.7278, 0.5258, 0.5454], ["O", 0.887, 0.8778, 0.4514], ["Zn", 0.294, 0.5327, 0.6027], ["O", 0.5174, 0.5225, 0.4854], ["O", 0.6111, 0.6333, 0.987], ["O", 0.5446, 0.606, 0.8016], ["O", 0.4579, 0.253, 0.9498], ["O", 0.5834, 0.3147, 0.5626], ["O", 0.8721, 0.4108, 0.7842], ["O", 0.1457, 0.9917, 0.6518], ["Zn", 0.6323, 0.7914, 0.8728], ["Zn", 0.1535, 0.5822, 0.9198], ["O", 0.7582, 0.4802, 0.9487], ["O", 0.302, 0.0752, 0.7233], ["Zn", 0.4925, 0.8311, 0.5973], ["O", 0.7592, 0.5855, 0.6326], ["O", 0.4278, 0.0029, 0.4814], ["O", 0.2722, 0.473, 0.9534], ["O", 0.8497, 0.2744, 0.7098], ["O", 0.4164, 0.6323, 0.7364], ["O", 0.0736, 0.9337, 0.868], ["O", 0.1229, 0.6228, 0.9837], ["Zn", 0.862, 0.6126, 0.5158], ["Hf", 0.7338, 0.7548, 0.6595], ["Zn", 0.9382, 0.3336, 0.5003], ["O", 0.288, 0.6336, 0.8158], ["Hf", 0.0027, 0.0292, 0.8126], ["O", 0.9931, 0.5618, 0.6882], ["O", 0.0764, 0.2009, 0.8107], ["O", 0.4234, 0.7889, 0.9726], ["Hf", 0.7025, 0.4346, 0.5979], ["O", 0.4893, 0.6934, 0.8892], ["O", 0.081, 0.3664, 0.5276], ["O", 0.7453, 0.7098, 0.4819]]}, "definitions": "The barrier for holes is the channel's valence edge less the insulator's, and that for electrons is the insulator's conduction edge less the channel's. By our own rule, the glass's valence edge passes over one filled level for every 20 anions, which in oxides usually puts it 0.2 to 0.7 eV under the highest, and with nitrogen can put it further. Its conduction edge passes over up to as many empty levels that are spread over fewer than ten atoms.", "run_times": ["r²SCAN and HSE06 on the channel's crystal in our DFT code (8 atoms): 26 s on 16 vCPUs (Intel Xeon).", "melt, quench and vibrations of the glass with PET-MAD, 6 runs (115 atoms): 2,592 to 3,859 s each on 4 vCPUs (AMD EPYC).", "r²SCAN relaxation of the glass in our DFT code, 6 runs (115 atoms): 152 to 586 s each on 16 vCPUs (AMD EPYC, Intel Xeon).", "levels of the glass in our DFT code, once with HSE06 and twice with dielectric-dependent PBE0, 6 runs (115 atoms): 566 to 1,072 s each on 16 vCPUs (AMD EPYC, Intel Xeon).", "melt and quench of the insulator on the channel with PET-MAD, 10 runs (229 atoms): 698 to 1,132 s each on 16 vCPUs (AMD EPYC, Intel Xeon).", "r²SCAN relaxation of the stack in our DFT code, 10 runs (229 atoms): 133 to 486 s each on 16 vCPUs (AMD EPYC, Intel Xeon)."]}